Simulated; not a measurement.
{"formula": "Rh2Ir7Pt", "space_group": "P-1", "property": "Mössbauer parameters", "of": {"nucleus": "193Ir"}, "method": {"name": "r²SCAN", "program": "dft", "known_error": "These runs use's own PAW data, which differ from the ground state's."}, "notes": ["Spin–orbit coupling is left out, which can move the gradients at and beside Ir and Pt. In our tests it moved some heavy elements' by next to nothing, and Bi's in Bi₂Se₃ by over half.", "The line was fitted to shifts from −2.26 to +0.26 mm/s, so one outside that range may be further off."], "caution": "Some of these results are doubtful; see the notes after them.", "structure": {"cell": {"a": 4.706, "b": 4.705, "c": 7.195, "alpha": 102.58, "beta": 109.07, "gamma": 99.58}, "sites": [["Rh", "2i", 0.4024, 0.7022, 0.9034], ["Ir", "1a", 0, 0, 0], ["Ir", "2i", 0.2015, 0.1003, 0.7015], ["Ir", "2i", 0.2021, 0.6012, 0.1985], ["Ir", "2i", 0.3969, 0.1951, 0.3978], ["Pt", "1g", 0, 0.5, 0.5]], "relaxed_in": "r²SCAN", "starting_structure": "a calculated one from the Alexandria database"}, "values": {"sites": {"Ir1": {"isomer_shift_mm_per_s": 0.27, "quadrupole_splitting_mm_per_s": 0.48, "Vzz_1e21_V_per_m2": 3.07, "asymmetry": 0.38, "Vzz_axis": "along a"}, "Ir2": {"isomer_shift_mm_per_s": 0.08, "quadrupole_splitting_mm_per_s": 0.13, "Vzz_1e21_V_per_m2": 0.85, "asymmetry": 0.36, "Vzz_axis": "at 64° to its shortest bond (to Rh)"}, "Ir3": {"isomer_shift_mm_per_s": 0.14, "quadrupole_splitting_mm_per_s": 0.26, "Vzz_1e21_V_per_m2": 1.64, "asymmetry": 0.28, "Vzz_axis": "at 12° to its shortest bond (to Rh)"}, "Ir4": {"isomer_shift_mm_per_s": 0.02, "quadrupole_splitting_mm_per_s": 0.18, "Vzz_1e21_V_per_m2": 1.07, "asymmetry": 0.67, "Vzz_axis": "at 89° to its shortest bond (to Ir)"}}, "mean_isomer_shift_mm_per_s": 0.11}, "ground_state": {"method": "r²SCAN", "program": "dft", "energy_above_hull_meV_per_atom": 29, "magnetic_order": "none"}, "notes_on_the_results": {"notes": ["The parameters are for atoms at rest. Velocities are for the γ ray of 73 keV. The splitting has the sign of eQVzz, for the ground level's tabulated quadrupole moment Q of +751 mb (Stone, IAEA, INDC(NDS)-0833, 2021). A site's number counts its element's sites in the structure's order.", "At Ir2, a coarser mesh of k-points changes the quadrupole splitting by 0.01 mm/s.", "At Ir3, a coarser mesh of k-points changes the quadrupole splitting by 0.02 mm/s.", "At Ir4, a coarser mesh of k-points changes the quadrupole splitting by 0.02 mm/s.", "By Löwdin's projections in the DFT code, Ir1's d orbitals hold 7.84 electrons, and dxy + dx²−y² − (dxz + dyz)/2 − dz² is −0.03, with z along the axis of Vzz; Ir3's d orbitals hold 7.86 electrons, and dxy + dx²−y² − (dxz + dyz)/2 − dz² is −0.03, with z along the axis of Vzz; Ir4's d orbitals hold 7.87 electrons, and dxy + dx²−y² − (dxz + dyz)/2 − dz² is −0.03, with z along the axis of Vzz. These counts move charge from anions to cations, so they compare only between sites with like neighbours, and to about 0.03 electron. A positive imbalance makes Vzz more positive, but uneven p orbitals, which aren't counted, often outweigh it.", "The isomer shift is against Ir metal, from the density at the nucleus by a straight line that is fitted to the measured shifts of 7 sites. So few sites make the known error itself unsure, and five of them are complex ions, which we calculated in salts of our own choice."]}, "run_times": {"this_property": ["r²SCAN single point with electric field gradients (10 atoms, 3,080 k-points): 5.7 min on 16 vCPUs (Intel Xeon).", "r²SCAN single point with electric field gradients on a coarser k-mesh as a check (10 atoms, 1,428 k-points): 86 s on 16 vCPUs (Intel Xeon).", "r²SCAN single point (10 atoms, 672 k-points): 28 s on 16 vCPUs (AMD EPYC).", "Together these used 2.0 vCPU-hours."]}}